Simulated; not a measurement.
{"formula": "Pb2ZrTiO6", "space_group": "R3m", "property": "point defect", "of": {"defect": "Al on Zr's site"}, "method": {"name": "HSE06 supercell at one k-point, with the atoms relaxed from where r²SCAN left them after a search in PBEsol, and corrected for its size, with r²SCAN's changes of energy in a larger supercell of 130 atoms", "program": "VASP 6.6.1, with our DFT code for the band gap and the permittivities, and pydefect 0.10.1 for the correction", "known_error": "Only two deep acceptors' levels were checked, which were 0.06 and 0.13 eV deeper than measured; those tests had no larger supercell and no relaxation in the hybrid."}, "notes": ["Charges from +3 to −1 were calculated, in a supercell of 60 atoms whose images lie 10.0 Å apart. There, at one mean-value k-point, away from Γ, VASP relaxed 27 defect structures with PBEsol, and then, with r²SCAN, the best at each charge that the defect held. A relaxation stops, often at its first step in the second functional, once it is predicted to gain under 4 meV more in the first or 8 meV in the second, and that gain is counted. One that runs out of steps may have up to 50 meV left. The size correction (after Kumagai and Oba) uses a static permittivity of 30 to 171 by axis.", "This Al has no valence electron left to give once the defect's charge is −1, so at +3 the further holes are on the host's atoms, some of which may have formed a new bond. Only the nearest neighbours are listed, so longer bonds may be left out.", "In such a compound of Pb and Ti, HSE06's gap may be too wide as well as too narrow, and the levels' depths err with it.", "The remaining notes are on the crystal's structure and ground state.", "In a wide-gap oxide of Ti, V, Nb, Ta, Mo or W, the gap in r²SCAN is typically 0 to 15% below the measured edge of absorption, by our tests."], "caution": "Some of these results are doubtful; see the notes after them.", "values": {"host_band_gap_eV": 3.89, "stable_charges": [3, 2, -1], "transition_levels": [{"charges": "+3/+2", "above_valence_band_eV": 0.42, "below_conduction_band_eV": 3.47}, {"charges": "+2/-1", "above_valence_band_eV": 0.54, "below_conduction_band_eV": 3.36}]}, "structure": {"cell": {"a": 5.735, "c": 14.245}, "sites": [["Pb", "3a", 0, 0, 0], ["Pb", "3a", 0, 0, 0.4975], ["Zr", "3a", 0, 0, 0.7296], ["Ti", "3a", 0, 0, 0.2297], ["O", "9b", 0.1667, 0.8333, 0.2936], ["O", "9b", 0.1768, 0.8232, 0.7987]], "relaxed_in": "r²SCAN", "starting_structure": "a calculated one from the Materials Project"}, "ground_state": {"method": "r²SCAN", "program": "our DFT code", "energy_above_hull_meV_per_atom": 31, "magnetic_order": "none"}, "notes_on_the_results": {"notes": ["VASP then relaxed the perfect cell and six of the defect's structures in HSE06, on the same lattice. The perfect cell's atoms moved by up to 0.03 Å, which gained 0.04 eV, and the defect's structures were given the same moves beforehand. The valence-band top is the perfect cell's highest level, moved by r²SCAN's step from its k-point to the true top. The gap of 3.89 eV is HSE06's by our DFT code on r²SCAN's structure, plus the 0.01 eV by which relaxing widened it at the cell's k-point. These values leave out spin–orbit coupling, which narrows the ground state's gap by 0.04 eV.", "With r²SCAN, VASP also relaxed the states that are stable or nearly so in a larger supercell, of 130 atoms whose images lie 12.8 Å apart, and corrected them likewise. That changed their energies by +0.08 eV at +1, +0.04 eV at 0 and −0.12 eV at −1. HSE06 wasn't run in that cell, and its energies at those charges are given the same changes. A still larger cell might move a level by up to as much again, either way.", "As the Fermi level rises through the gap, the defect's charge goes from +3 to +2, then −1. (+3/+2) lies 0.42 eV above the valence-band top and 3.47 eV below the conduction-band bottom. (+2/−1) lies 0.54 eV above the valence-band top and 3.36 eV below the conduction-band bottom. It takes more than one electron at once (negative U), and there the charge +1 lies 0.16 eV higher and 0 lies 0.41 eV higher.", "Counting from the valence-band top, the study from r²SCAN's energies, in HSE06's gap of 3.88 eV on r²SCAN's structure, has (+1/−1) at 0.34 eV.", "At a charge of −1, it has 6 O at 1.86 to 2.26 Å, where Zr had 6 O at 2.00 to 2.22 Å. At a charge of +2, with one unpaired electron and 83% of the atoms' spin on two O, it has 5 O at 1.76 to 2.08 Å, where Zr had 6 O at 2.00 to 2.22 Å, and lies 0.5 Å off the site, and one O atom has moved 1.7 Å off its site. At a charge of +3, it has 5 O at 1.80 to 2.18 Å, where Zr had 6 O at 2.00 to 2.22 Å, and lies 0.6 Å off the site, and one O atom has moved 1.3 Å off its site.", "At a charge of +1 it can rearrange, but the best such structure that was found misses being stable by 0.16 eV where it comes nearest: it has 5 O at 1.81 to 1.96 Å, where Zr had 6 O at 2.00 to 2.22 Å, and lies 0.5 Å off the site, and one O atom has moved 1.3 Å off its site.", "The defect's own relaxation in HSE06 gained 0.18 eV at +3, 0.13 eV at +2, 0.05 eV at +1, 0.16 eV at 0 and 0.03 eV at −1.", "At a charge of +3 at least one starting structure didn't settle, or rearranged the whole cell, and is left out.", "The remaining notes are on the crystal's structure and ground state.", "Another structure of this formula, one from the Materials Project in space group P4mm, lies 10 meV per atom below the crystal."]}, "run_times": {"this_property": ["Our DFT code, r²SCAN single point (10 atoms, 4×4×4 k-mesh): 6 s on 4 vCPUs (AMD EPYC).", "Our DFT code, HSE06 single point with band energies (10 atoms, 50 k-points, bands at 3 k-points): 34 s on 16 vCPUs (AMD EPYC).", "Our DFT code, r²SCAN single point with band energies (10 atoms, 5×5×5 k-mesh, bands at 4 k-points): 7 s on 4 vCPUs (AMD EPYC).", "Our DFT code, r²SCAN DFPT Γ-point phonons, permittivity and Born charges with their ground state (10 atoms, 4×4×4 k-mesh, 4×4×4 k-mesh for the density and further k-points of its own for the field's response): 17 s on 16 vCPUs (AMD EPYC).", "Our DFT code, r²SCAN DFPT Γ-point phonons with their ground state (10 atoms, 320 k-points): 36 s on 16 vCPUs (AMD EPYC).", "pydefect, finite-size charge corrections, 44 runs: 2 to 5 s each on 4 vCPUs, summing to 1.8 min.", "Its runs, timed or not, include those on the perfect crystal, and the semilocal search for the defect's structures."]}}